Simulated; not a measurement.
{"formula": "Sr3IrC4", "space_group": "C2/m", "property": "electric field gradients and quadrupole couplings", "method": {"name": "r²SCAN", "program": "dft", "known_error": "These runs use's own PAW data, which differ from the ground state's."}, "notes": ["The gradients are for atoms at rest. Vzz is the tensor's principal value of largest size. A coupling is the size of eQVzz/h, for the isotope's tabulated quadrupole moment Q (Stone, IAEA, INDC(NDS)-0833, 2021). A site's number counts its element's sites in the structure's order.", "Spin–orbit coupling is left out, which can move the gradients at and beside Ir. In our tests it moved some heavy elements' by next to nothing, and Bi's in Bi₂Se₃ by over half."], "values": {"sites": {"Sr1": {"Vzz_1e21_V_per_m2": 14.6, "asymmetry": 0.44, "isotope": "87Sr", "quadrupole_coupling_size_MHz": 107, "highest_NQR_line_MHz": 17.6}, "Sr2": {"Vzz_1e21_V_per_m2": -6.65, "asymmetry": 0.49, "isotope": "87Sr", "quadrupole_coupling_size_MHz": 49.0, "highest_NQR_line_MHz": 8.0}, "Ir": {"Vzz_1e21_V_per_m2": -70.3, "asymmetry": 0.19, "Vzz_axis": "towards a neighbouring C", "isotope": "191Ir", "quadrupole_coupling_size_MHz": 1387, "highest_NQR_line_MHz": 698}, "C1": {"Vzz_1e21_V_per_m2": -4.98, "asymmetry": 0.09}, "C2": {"Vzz_1e21_V_per_m2": -5.31, "asymmetry": 0.03}}}, "structure": {"cell": {"a": 16.376, "b": 3.908, "c": 4.826, "beta": 102.02}, "sites": [["Sr", "2a", 0, 0, 0], ["Sr", "4i", 0.1694, 0, 0.7047], ["Ir", "2d", 0, 0.5, 0.5], ["C", "4i", 0.3391, 0, 0.7979], ["C", "4i", 0.4018, 0, 0.6731]], "relaxed_in": "r²SCAN", "starting_structure": "a calculated one from the Alexandria database"}, "ground_state": {"method": "r²SCAN", "program": "dft", "energy_above_hull_meV_per_atom": 0, "magnetic_order": "none"}, "notes_on_the_results": {"notes": ["By Löwdin's projections in the DFT code, Ir's d orbitals hold 8.02 electrons, and dxy + dx²−y² − (dxz + dyz)/2 − dz² is +0.68, with z along the axis of Vzz. These counts move charge from anions to cations, so they compare only between sites with like neighbours, and to about 0.03 electron. A positive imbalance makes Vzz more positive, but uneven p orbitals, which aren't counted, often outweigh it.", "The gradient at Ir is less sure than the known error says.", "At Sr1, Sr2, C1 and C2, a coarser mesh of k-points may change the gradient by up to a quarter, or by 0.04 × 10²¹ V/m² where it is small."]}, "run_times": {"this_property": ["r²SCAN single point with electric field gradients (8 atoms, 2,688 k-points): 2.3 min on 4 vCPUs (Intel Xeon).", "r²SCAN single point with electric field gradients on a coarser k-mesh as a check (8 atoms, 1,200 k-points): 1.9 min on 4 vCPUs (Intel Xeon).", "r²SCAN single point (8 atoms, 675 k-points): 10 s on 16 vCPUs (AMD EPYC).", "Together these used 19 vCPU-minutes."]}}